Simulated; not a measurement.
{"material": "amorphous SiO₂/largely crystalline HfO₂ with an oxide layer of 50% Ba and 50% Sc", "family": "dipole layers between amorphous silica and largely crystalline hafnia", "design": {"dopant": "Sc", "codopant": "Ba", "share": 50}, "added_cations_1e14_per_cm2": {"Ba": 3.63, "Sc": 3.63}, "method": "Learned potentials made this structure. NEP89 quenched the two films, and PET-MAD relaxed them, and then, with every mass set to 25 u, melted the middle of the stack at 5000 K, held it at 3200 K for 4.5 ps, cooled it to 1400 K in 9 ps and then to 100 K, and relaxed it. r²SCAN at 500 eV (PAW, Γ point, dipole correction) then relaxed it for up to 12 steps, towards 0.12 eV/Å. Atoms tagged 0 stayed where the potentials put them, and those tagged 2 moved as one body. The undoped stacks' and crystalline oxides' values were calculated beforehand in the DFT code, with the same PAW files. A threshold shift is the vacuum step of a blank, which is the same stack with a layer of HfO₂, less this stack's.", "check_against_measurements": "This method missed its check: for six elements, differences between mean shifts were 0.32 V off, where 0.25 was allowed and predicting no change gives 0.44. That supports a large change's direction, and not its size. The other quantities are unchecked. No measured shift was compared for Ba. Measured with Sc alone, in other stacks: −0.05 V for a whole film of its oxide, with fixed charge taken out (Adachi et al., ECS Transactions 11(4), 157, 2007).", "limits": "There is no silicon channel, gate metal or fixed charge, and the layer was put at the interface by hand. The potentials have no explicit long-range electrostatics. PET-MAD's energies favour large dipoles more than r²SCAN's do, so it probably exaggerates differences between layers. The slab's free faces can set its gap. The melt's height is fixed by an assumed volume for each oxide, which the added thickness mostly repeats.", "note": "This is one small glass. Its step scatters from glass to glass by 0.6 to 1.2 V, depending on the layer, so only the mean of many is a prediction. A state's shares are as the DFT code divides it among the atoms, and another division would give other shares.", "zero_of_the_shifts": "The blank only adds HfO₂ to HfO₂, which should shift nothing, yet its vacuum step lies 0.26 ± 0.05 V from that of the stack with no layer, for an unknown cause. So the zero of these shifts is unsure by about that much, and those from the blank were mostly more negative than the measured ones.", "threshold_shift_of_all_cells_V": {"mean": -0.88, "standard_error": 0.081, "cells": 128, "mean_from_the_stack_with_no_layer": -0.615}, "r2SCAN": {"vacuum_step_hafnia_less_silica_eV": -1.016, "slab_gap_eV": 3.795, "highest_filled_state_shares": {"O": 0.94, "Si": 0.05, "Hf": 0.0, "Ba": 0.01, "Sc": 0.0}, "lowest_empty_state_shares": {"O": 0.4, "Si": 0.01, "Hf": 0.28, "Ba": 0.05, "Sc": 0.26}, "threshold_shift_V": -0.279, "largest_force_left_eV_per_angstrom": 0.104, "dopants": {"Ba": {"effective_coordination_number": 5.14, "oxygen_bond_angstrom": 2.73, "share_of_its_oxygens_on_Si": 0.68, "share_of_its_oxygens_on_Hf": 0.37}, "Sc": {"effective_coordination_number": 4.7, "oxygen_bond_angstrom": 2.08, "share_of_its_oxygens_on_Si": 0.38, "share_of_its_oxygens_on_Hf": 0.56}}, "Si_O_Si_bridges": 40, "oxygens_on_one_Si": 16, "O_O_bonds": 0}, "structure_from_the_learned_potentials": {"cell_angstrom": [10.5, 10.5, 29.0], "elements": "O O Si O O O O Si O O O Si O O O Si O Si Si O O O O O O O Si O Si Si O O O Si O O Si O Si O Si O O O O Si O O Si O Si O O O O Si O O Si O O Si Si O O Si Si O Si Si O O O O Hf O O O O O O O O O Hf Hf O Hf Hf O O Hf O Hf O O O Hf O Hf Hf O O O O O O Hf Hf O O O Hf Hf O O Hf O Hf O O Hf O O O Hf O O O O Hf Hf O Hf O O O Hf O O O O Hf Hf Ba O O O Ba O Ba Sc Sc Sc O O O O O Sc Ba O", "tags": "100010011000011001001011001001101010111110011001111100111000010011110011221211122212221211122112112121212221221112121211222212211112221121112121111111111111111111", "positions_angstrom": [[6.425, 9.331, 9.752], [10.329, 9.98, 5.354], [3.38, 1.358, 6.057], [6.757, 5.049, 8.251], [0.482, 9.599, 10.071], [6.169, 8.656, 5.553], [4.841, 9.188, 7.736], [4.261, 7.34, 11.06], [6.612, 3.896, 13.985], [3.032, 5.545, 5.128], [8.821, 7.913, 5.43], [7.364, 7.682, 6.097], [7.902, 3.769, 6.282], [7.695, 7.086, 10.064], [2.558, 2.274, 9.986], [0.332, 0.782, 6.172], [10.494, 8.426, 7.462], [3.843, 2.173, 9.102], [10.331, 9.633, 8.551], [9.469, 2.91, 8.278], [8.946, 4.931, 9.847], [4.723, 3.605, 8.878], [4.532, 5.009, 15.287], [4.7, 0.774, 9.683], [10.488, 4.592, 6.574], [1.016, 7.548, 5.163], [10.043, 3.8, 9.509], [3.54, 8.05, 5.791], [9.413, 3.357, 6.717], [5.447, 3.686, 15.093], [10.311, 2.903, 10.773], [0.295, 0.471, 7.776], [9.848, 0.693, 12.047], [10.304, 8.426, 5.832], [4.234, 3.767, 11.589], [1.853, 0.997, 5.736], [10.376, 9.677, 11.641], [4.274, 6.027, 10.083], [5.75, 8.992, 14.981], [8.225, 5.842, 13.194], [10.13, 2.307, 12.267], [9.912, 2.078, 5.85], [6.963, 6.157, 5.793], [6.454, 4.788, 10.7], [0.859, 4.639, 9.052], [3.625, 4.202, 5.895], [1.872, 6.428, 7.294], [3.065, 7.179, 12.134], [7.622, 8.477, 9.137], [3.976, 8.746, 10.221], [4.863, 4.485, 10.322], [1.121, 9.341, 12.628], [3.558, 1.579, 7.664], [3.666, 2.724, 5.205], [3.458, 1.455, 16.892], [4.919, 9.706, 9.289], [7.045, 8.828, 14.0], [4.324, 0.111, 5.59], [2.386, 6.914, 5.81], [5.187, 4.408, 6.262], [7.48, 7.823, 7.696], [7.458, 5.458, 9.651], [4.714, 9.126, 6.134], [2.556, 3.998, 7.118], [5.689, 7.474, 11.839], [8.2, 4.285, 13.825], [4.048, 1.063, 15.436], [6.056, 8.23, 16.38], [6.7, 4.818, 6.639], [1.29, 4.928, 7.53], [6.224, 3.06, 16.389], [8.775, 9.575, 9.002], [6.385, 5.695, 23.807], [1.135, 8.449, 22.046], [1.102, 5.977, 19.73], [1.126, 5.721, 21.855], [10.257, 9.462, 16.427], [0.944, 2.056, 18.077], [9.875, 1.914, 20.093], [4.639, 8.451, 22.035], [4.637, 0.476, 21.85], [6.385, 0.445, 23.802], [9.032, 4.258, 15.192], [2.882, 5.696, 23.801], [9.888, 9.569, 22.344], [8.133, 1.732, 23.439], [4.618, 4.146, 18.301], [8.134, 6.981, 23.437], [1.171, 0.825, 19.782], [4.445, 8.241, 14.396], [1.328, 9.916, 18.384], [4.635, 1.734, 23.433], [4.634, 3.199, 22.044], [4.619, 0.512, 19.789], [6.42, 4.584, 20.148], [9.885, 8.134, 23.871], [1.041, 7.379, 18.175], [8.121, 0.751, 19.708], [6.383, 8.136, 23.858], [4.516, 5.726, 19.653], [4.634, 6.986, 23.428], [3.016, 1.803, 19.702], [6.382, 2.886, 23.868], [6.208, 1.794, 19.473], [1.131, 3.197, 22.044], [9.882, 5.692, 23.807], [8.141, 8.446, 22.046], [9.933, 8.718, 18.401], [9.88, 4.316, 22.337], [9.881, 2.884, 23.864], [8.794, 3.039, 12.897], [8.328, 7.449, 18.042], [8.159, 6.077, 19.713], [2.881, 4.317, 22.337], [2.865, 7.042, 20.062], [2.888, 8.135, 23.858], [6.519, 8.582, 18.33], [9.888, 0.443, 23.816], [9.917, 3.339, 18.637], [2.792, 4.521, 20.12], [2.882, 2.885, 23.864], [2.888, 9.568, 22.333], [8.14, 0.47, 21.859], [4.636, 5.721, 21.851], [8.252, 4.686, 18.224], [1.133, 1.732, 23.436], [2.889, 0.444, 23.8], [6.485, 9.844, 20.198], [4.678, 9.574, 18.396], [6.289, 7.048, 19.611], [7.545, 7.577, 12.46], [6.385, 4.317, 22.338], [8.131, 3.192, 22.044], [1.132, 6.983, 23.435], [8.308, 2.139, 18.079], [9.874, 7.146, 19.998], [8.132, 5.72, 21.855], [2.885, 8.437, 18.575], [4.124, 6.828, 17.917], [2.902, 9.813, 20.259], [1.13, 0.474, 21.855], [4.432, 2.441, 14.586], [6.391, 9.568, 22.333], [6.563, 3.446, 18.347], [2.963, 1.136, 12.026], [5.454, 0.109, 15.305], [9.9, 4.605, 20.221], [9.838, 9.905, 20.084], [10.176, 6.336, 15.948], [9.109, 8.665, 11.87], [2.563, 4.658, 13.115], [2.508, 8.319, 13.659], [3.864, 6.88, 15.906], [2.744, 3.227, 18.32], [0.966, 2.566, 13.094], [2.109, 6.735, 14.782], [8.039, 9.987, 18.116], [1.004, 4.634, 18.112], [2.849, 0.237, 14.68], [1.621, 10.282, 16.388], [8.212, 1.011, 15.721], [2.76, 8.707, 16.523]]}, "structure_after_r2SCAN": {"cell_angstrom": [10.5, 10.5, 29.0], "elements": "O O Si O O O O Si O O O Si O O O Si O Si Si O O O O O O O Si O Si Si O O O Si O O Si O Si O Si O O O O Si O O Si O Si O O O O Si O O Si O O Si Si O O Si Si O Si Si O O O O Hf O O O O O O O O O Hf Hf O Hf Hf O O Hf O Hf O O O Hf O Hf Hf O O O O O O Hf Hf O O O Hf Hf O O Hf O Hf O O Hf O O O Hf O O O O Hf Hf O Hf O O O Hf O O O O Hf Hf Ba O O O Ba O Ba Sc Sc Sc O O O O O Sc Ba O", "tags": "100010011000011001001011001001101010111110011001111100111000010011110011221211122212221211122112112121212221221112121211222212211112221121112121111111111111111111", "positions_angstrom": [[6.422, 9.334, 9.755], [10.329, 9.98, 5.354], [3.38, 1.358, 6.057], [6.757, 5.049, 8.251], [0.464, 9.491, 10.062], [6.169, 8.656, 5.553], [4.841, 9.188, 7.736], [4.141, 7.334, 10.969], [6.426, 3.546, 13.643], [3.032, 5.545, 5.128], [8.821, 7.913, 5.43], [7.364, 7.682, 6.097], [7.902, 3.769, 6.282], [7.672, 7.065, 10.025], [2.568, 2.324, 9.998], [0.332, 0.782, 6.172], [10.494, 8.426, 7.462], [3.854, 2.182, 9.108], [10.331, 9.633, 8.551], [9.469, 2.91, 8.278], [8.941, 4.907, 9.876], [4.723, 3.605, 8.878], [4.334, 4.529, 14.955], [4.698, 0.783, 9.67], [10.488, 4.592, 6.574], [1.016, 7.548, 5.163], [10.036, 3.789, 9.5], [3.54, 8.05, 5.791], [9.413, 3.357, 6.717], [5.237, 3.23, 14.698], [10.408, 2.889, 10.735], [0.295, 0.471, 7.776], [9.697, 0.576, 11.833], [10.304, 8.426, 5.832], [4.21, 3.843, 11.574], [1.853, 0.997, 5.736], [10.229, 9.536, 11.588], [4.214, 6.019, 9.978], [5.536, 8.593, 14.788], [8.075, 5.613, 13.105], [10.025, 2.153, 12.146], [9.912, 2.078, 5.85], [6.963, 6.157, 5.793], [6.44, 4.815, 10.694], [0.849, 4.662, 9.061], [3.625, 4.202, 5.895], [1.872, 6.428, 7.294], [2.857, 7.216, 11.914], [7.619, 8.486, 9.134], [3.939, 8.777, 10.166], [4.854, 4.511, 10.301], [0.877, 9.196, 12.655], [3.558, 1.579, 7.664], [3.666, 2.724, 5.205], [3.286, 1.133, 16.618], [4.924, 9.718, 9.277], [6.912, 8.57, 13.904], [4.324, 0.111, 5.59], [2.386, 6.914, 5.81], [5.187, 4.408, 6.262], [7.48, 7.823, 7.696], [7.456, 5.443, 9.64], [4.714, 9.126, 6.134], [2.556, 3.998, 7.118], [5.577, 7.4, 11.735], [7.989, 4.001, 13.616], [3.868, 0.667, 15.188], [5.758, 7.671, 16.093], [6.7, 4.818, 6.639], [1.29, 4.928, 7.53], [5.996, 2.599, 16.001], [8.764, 9.593, 8.979], [6.075, 5.251, 23.395], [0.825, 8.005, 21.635], [0.801, 5.532, 19.324], [0.816, 5.277, 21.443], [9.93, 9.141, 16.064], [0.64, 1.549, 17.605], [9.593, 1.481, 19.674], [4.329, 8.007, 21.623], [4.327, 0.032, 21.438], [6.075, 0.001, 23.391], [8.778, 3.826, 14.99], [2.572, 5.252, 23.389], [9.577, 9.125, 21.932], [7.823, 1.288, 23.028], [4.324, 3.706, 17.906], [7.824, 6.537, 23.025], [0.865, 0.382, 19.382], [4.276, 7.876, 14.108], [1.013, 9.452, 18.01], [4.325, 1.29, 23.022], [4.323, 2.756, 21.632], [4.289, 0.068, 19.368], [6.113, 4.129, 19.752], [9.574, 7.69, 23.46], [0.715, 6.928, 17.757], [7.813, 0.316, 19.308], [6.072, 7.692, 23.447], [4.205, 5.282, 19.245], [4.324, 6.542, 23.016], [2.686, 1.365, 19.318], [6.072, 2.442, 23.456], [5.894, 1.336, 19.071], [0.82, 2.753, 21.632], [9.572, 5.248, 23.395], [7.831, 8.002, 21.634], [9.612, 8.28, 18.014], [9.57, 3.872, 21.925], [9.571, 2.44, 23.452], [8.646, 2.902, 12.577], [8.015, 7.005, 17.702], [7.861, 5.616, 19.315], [2.571, 3.873, 21.925], [2.551, 6.613, 19.641], [2.578, 7.691, 23.446], [6.226, 8.134, 18.009], [9.578, -0.001, 23.404], [9.619, 2.889, 18.207], [2.488, 4.079, 19.717], [2.572, 2.441, 23.452], [2.578, 9.124, 21.921], [7.83, 0.026, 21.447], [4.326, 5.277, 21.439], [7.946, 4.222, 17.848], [0.823, 1.288, 23.024], [2.579, 0.0, 23.389], [6.162, 9.4, 19.799], [4.363, 9.116, 17.981], [5.962, 6.586, 19.241], [7.422, 7.37, 12.358], [6.075, 3.873, 21.926], [7.821, 2.748, 21.632], [0.822, 6.539, 23.024], [8.007, 1.683, 17.702], [9.582, 6.699, 19.613], [7.822, 5.276, 21.443], [2.567, 7.983, 18.112], [3.764, 6.352, 17.494], [2.597, 9.362, 19.843], [0.82, 0.03, 21.443], [4.297, 1.935, 14.206], [6.081, 9.125, 21.921], [6.263, 2.99, 17.958], [2.771, 0.835, 11.907], [5.24, -0.32, 15.183], [9.607, 4.152, 19.804], [9.524, 9.462, 19.689], [10.146, 5.831, 15.573], [8.948, 8.544, 11.778], [2.032, 4.626, 12.183], [2.293, 8.121, 13.66], [3.72, 6.333, 15.484], [2.467, 2.783, 17.912], [0.808, 2.333, 13.058], [1.964, 6.283, 14.396], [7.733, 9.54, 17.735], [0.723, 4.168, 17.703], [2.672, -0.147, 14.432], [1.247, 9.998, 16.077], [7.967, 0.551, 15.339], [2.346, 8.338, 16.061]]}, "run_times": ["melt and quench of 2 cells with the learned potential PET-MAD, 64 runs (162 atoms): 1,989 to 7,762 s each on 4 vCPUs (AMD EPYC, Intel Xeon).", "r²SCAN relaxation, 128 runs (162 atoms): 109 to 644 s each on 16 vCPUs (AMD EPYC, Intel Xeon).", "HSE06 single point, 4 runs (162 atoms): 524 to 730 s each on 16 vCPUs (AMD EPYC)."]}